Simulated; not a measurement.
{"film": "amorphous In₂O₃", "guest": "Ba", "charge": "+2", "method": "Plane-wave PAW DFT in our DFT code, at Γ, in fixed periodic cells with one added atom of the guest. Many starts were proposed by a learned potential, and r²SCAN found every structure here, with a cutoff of 330 eV, coarse grids and a held total spin. Energies are single points at those structures, with a free spin and the program's search for lower electronic states, in r²SCAN, r²SCAN+rVV10 and PBEsol at 570 eV, and in HSE06 and DD-PBE0 at 510 eV. (The cutoffs are smooth, and the program's warnings quote their upper ends, 10% higher.) Another method may prefer another site, spin or path than r²SCAN's. DD-PBE0 is PBE0 with 1/ε∞ of exact exchange, here 0.23. A full shell with a wide gap was tested for a magnetic state only in r²SCAN. There is no spin–orbit coupling, and no thermal or zero-point term. A cell's highest filled and lowest empty Kohn–Sham levels are given where they lie at the guest, shifted for its images, which can put them outside the gap.", "cells": "The film is modelled by 6 periodic cells, with no surface, which were chosen from 8 for a low energy and a wide gap. First the learned potential PET-MAD-S 1.6 quenched them from the melt at a median rate of about 60 K/ps, with springs to keep hot anions from pairing. r²SCAN, in an earlier build of our DFT code, then aged each by keeping whichever of over 100 local disturbances lowered it, and r²SCAN+rVV10 relaxed it to zero stress. This record uses 2 of them.", "check_against_measurements": "This film and charge haven't been checked. In the method's main check, which it missed, singly charged ions' barriers in SiO₂ and As₂Se₃ were about a quarter too low. Six looser comparisons were from 56% too low to 31% too high, and four disputed or doubtful measurements were missed by factors of 2 to 9.", "known_errors": "Cells' barriers scatter by a median 21% of their mean. A missed chain leaves a barrier too high, and a missed site too low. Searched twice as hard from another seed, 11 barriers under 2.8 eV moved by a mean of 7% (37% at worst). Higher ones are usually too high: 11 moved by a mean of 12% (39% at worst), mostly downwards. The RPA, at r²SCAN's structures, differed from 113 full shells' barriers by a mean of 4%, and VASP's r²SCAN from 14 barriers by 1%. In cells four times as large, 9 barriers at charge +1 moved by a mean of 1.4%, and 3 other saddles weren't found again. Real films have rarer and deeper traps, and other defects, than a few small cells do.", "film_alone": {"atoms_in_a_cell": {"In": 42, "O": 63}, "density_g_per_cm3": 7.13, "r²SCAN_permittivity_at_Γ_as_a_median_of_three_cells": {"static": 15.25, "optical": 4.4}, "gap_at_Γ_eV": {"r²SCAN": 1.14, "r²SCAN+rVV10": 1.1, "PBEsol": 0.56, "HSE06": 2.1, "DD-PBE0": 2.64}}, "definitions": "A cell's barrier is the highest top on the lowest chain of hops found that takes the guest from its lowest site to a site at least 10 Å away, and counts from the lowest site. The search, in r²SCAN, pulled the guest from the low sites in many directions, ran elastic bands between some of them, converged the saddles that mattered, and relaxed to both sides of each. The other methods were run only at the first site and r²SCAN's one or two highest tops, so they can miss their own highest. It's that atom's own barrier, with no field and no other defect. The charge is the whole cell's, and the barrier has no correction for its images. The film's strain energy is that of its atoms as they stand, with the guest taken away, over the untouched film. Its lasting change compares the last site with the first, each emptied and relaxed. Two of the film's atoms count as bonded up to 0.33 Å over their covalent radii's sum, unless both are Si, Ge, B or P and they share two or more N, O or C neighbours. A bond is listed as broken or made only if their distance also changes by over 0.5 Å, and a metal's contacts with metals, Si or Ge aren't listed.", "this_charge's_mean_energy_over_the_stablest_at_mid-gap_eV": {"r²SCAN": 0.0, "HSE06": 0.0}, "mean_barrier_eV": {"r²SCAN": 4.66, "r²SCAN+rVV10": 4.65, "PBEsol": 4.27, "HSE06": 4.64, "DD-PBE0": 4.65}, "methods_spread_percent_of_r²SCAN's": 8, "methods_agree_on_the_cells'_order": true, "rates": {"about": "log₁₀ of the rate a second of such a move, from each method's mean barrier, with an assumed prefactor of 10¹³ a second, no field, and the film and the charge unchanged. An error of 0.2 eV is 1.5 powers of ten at 400 °C.", "100 °C": {"r²SCAN": -49.9, "r²SCAN+rVV10": -49.8, "PBEsol": -44.7, "HSE06": -49.7, "DD-PBE0": -49.8, "r²SCAN's_slowest_and_fastest_cells": [-67.8, -32.2]}, "400 °C": {"r²SCAN": -21.9, "r²SCAN+rVV10": -21.8, "PBEsol": -19.0, "HSE06": -21.7, "DD-PBE0": -21.8, "r²SCAN's_slowest_and_fastest_cells": [-31.8, -12.0]}}, "by_cell": {"cell 1": {"search": "8 paths that a learned potential proposed, 224 pulls and 13 bands met 139 sites and 32 converged saddles, in 9,822 force calls, of which the last 4,672 gained little or nothing.", "barrier_eV": {"r²SCAN": 3.34, "r²SCAN+rVV10": 3.34, "PBEsol": 3.05, "HSE06": 3.3, "DD-PBE0": 3.29}, "r²SCAN": {"lowest_site": {"film's_bonds_changed": {"broken": {"In–O": 15}, "made": {"In–O": 13}}, "neighbours_Å": "O 2.47, O 2.61, O 2.62, O 2.71, O 2.75, O 2.76, O 2.85", "guest's_Bader_charge_e": 1.58, "cell's_moment_μB": 0, "highest_filled_level": {"over_the_film's_valence_edge_eV": -0.26, "share_on_the_guest": 0.06}, "film's_strain_energy_eV": 5.79, "atoms_within_3.6_Å_of_the_guest_xyz": "O 0.56 2.39 0.31; O 0.79 -1.61 -1.89; O -1.39 1.27 -1.82; O -1.82 -1.99 -0.27; O 1.81 -1.39 1.55; O -0.90 -0.76 2.49; O -2.69 0.75 0.59; In 2.46 2.20 -0.55; In -1.60 -2.56 1.70; In -0.88 -2.92 -1.90"}, "highest_top": {"distance_from_the_lowest_site_Å": 5.7, "film's_bonds_changed_since_then": {"broken": {"In–O": 24}, "made": {"In–O": 22}}, "neighbours_Å": "O 2.44, O 2.47, O 2.55, O 2.66, O 2.74, O 2.75, In 2.97, In 3.04, O 3.20, O 3.34", "guest's_Bader_charge_e": 1.48, "cell's_moment_μB": 0, "highest_filled_level": {"over_the_film's_valence_edge_eV": -0.21, "share_on_the_guest": 0.0}, "film's_strain_energy_eV": 6.15, "atoms_within_3.6_Å_of_the_guest_xyz": "O -0.87 0.55 2.21; O 1.07 1.69 -1.44; O -0.06 -2.31 1.07; O -1.70 -0.52 -1.97; O 0.87 -1.72 -1.94; O 1.87 1.41 1.45; In -0.05 0.42 -2.94; In 0.17 2.52 1.69; In -1.94 -1.44 1.87; In 1.69 -2.64 -0.26; O -1.51 2.82 0.18; O -3.26 -0.22 0.69; O 2.62 -1.68 1.45; In -1.15 -2.51 -2.31"}, "hops": [{"top_eV": 2.68, "neighbours_at_the_top_Å": "O 2.44, O 2.52, O 2.53, O 2.65, O 2.65, O 2.69, In 2.97, In 3.07, O 3.14, O 3.37", "next_site_eV": 1.74, "neighbours_there_Å": "O 2.52, O 2.56, O 2.61, O 2.66, O 2.73, O 2.97, O 2.99, In 3.00, In 3.01, O 3.25, In 3.27, O 3.33", "guest_moves_Å": 2.9, "film's_largest_move_Å": 2.9, "lesser_sites_passed": 3}, {"top_eV": 3.33, "neighbours_at_the_top_Å": "O 2.43, O 2.60, O 2.60, O 2.67, O 2.69, In 2.98, O 3.10, O 3.17, O 3.27", "next_site_eV": 0.58, "neighbours_there_Å": "O 2.56, O 2.62, O 2.62, O 2.64, O 2.66, O 2.75, O 3.35", "guest_moves_Å": 2.5, "film's_largest_move_Å": 3.2, "lesser_sites_passed": 1}, {"top_eV": 3.08, "neighbours_at_the_top_Å": "O 2.40, O 2.48, O 2.51, O 2.53, O 2.54, O 2.57, In 2.84, In 2.91", "next_site_eV": 1.71, "neighbours_there_Å": "O 2.48, O 2.51, O 2.52, O 2.62, O 2.63, O 2.77, In 2.95, O 3.00", "guest_moves_Å": 3.5, "film's_largest_move_Å": 3.2, "lesser_sites_passed": 3}, {"top_eV": 3.34, "top_is": "the highest point of a pull or a band, as no saddle converged", "neighbours_at_the_top_Å": "O 2.44, O 2.47, O 2.55, O 2.66, O 2.74, O 2.75, In 2.97, In 3.04, O 3.20, O 3.34", "next_site_eV": 1.03, "neighbours_there_Å": "O 2.37, O 2.56, O 2.58, O 2.67, O 2.72, O 2.73, O 2.75, In 3.15, O 3.31", "guest_moves_Å": 4.7, "film's_largest_move_Å": 2.9, "lesser_sites_passed": 6}, {"top_eV": 2.02, "neighbours_at_the_top_Å": "O 2.40, O 2.52, O 2.53, O 2.60, O 2.66, O 2.84, In 2.93, O 3.35, In 3.54", "next_site_eV": 1.11, "neighbours_there_Å": "O 2.46, O 2.53, O 2.61, O 2.65, O 2.65, O 2.84, O 3.04, O 3.10", "guest_moves_Å": 3.5, "film's_largest_move_Å": 2.5, "lesser_sites_passed": 7}, {"top_eV": 3.04, "neighbours_at_the_top_Å": "O 2.42, O 2.45, O 2.49, O 2.58, O 2.58, In 2.91, In 2.97, O 3.14", "next_site_eV": 2.11, "neighbours_there_Å": "O 2.38, O 2.58, O 2.61, O 2.73, O 2.79, O 2.87, In 2.97, O 3.08, O 3.16, O 3.20", "guest_moves_Å": 2.5, "film's_largest_move_Å": 2.9, "lesser_sites_passed": 3}], "film's_bonds_changed_at_the_end": {"broken": {"In–O": 19}, "made": {"In–O": 20}}, "lasting_change_in_the_film_eV": -2.86}}, "cell 2": {"search": "10 paths that a learned potential proposed, 447 pulls and 21 bands met 291 sites and 61 converged saddles, in 29,274 force calls, of which the last 6,044 gained little or nothing.", "barrier_eV": {"r²SCAN": 5.98, "r²SCAN+rVV10": 5.96, "PBEsol": 5.48, "HSE06": 5.99, "DD-PBE0": 6.01}, "r²SCAN": {"lowest_site": {"film's_bonds_changed": {"broken": {"In–O": 20}, "made": {"In–O": 23}}, "neighbours_Å": "O 2.60, O 2.65, O 2.66, O 2.69, O 2.73, O 2.87, O 2.98, O 3.02", "guest's_Bader_charge_e": 1.6, "cell's_moment_μB": 0, "film's_strain_energy_eV": 2.92, "atoms_within_3.6_Å_of_the_guest_xyz": "O -0.17 -1.80 -1.87; O -0.95 2.24 1.05; O 2.29 0.50 1.27; O 0.58 1.16 -2.35; O -0.77 0.13 2.61; O -2.22 1.17 -1.40; O -0.48 -2.74 1.08; O -2.71 -1.29 0.36; In -1.63 -2.89 -0.72; In -1.82 -1.69 2.41; In 2.79 2.12 -0.17; O 2.76 -2.28 0.12; In 1.46 1.54 2.91"}, "highest_top": {"distance_from_the_lowest_site_Å": 3.6, "film's_bonds_changed_since_then": {"broken": {"In–O": 26}, "made": {"In–O": 27}}, "neighbours_Å": "O 2.62, O 2.65, O 2.67, O 2.68, O 2.80, O 2.91, O 2.97, O 3.05, In 3.10", "guest's_Bader_charge_e": 1.56, "cell's_moment_μB": 0, "film's_strain_energy_eV": 8.1, "atoms_within_3.6_Å_of_the_guest_xyz": "O -1.49 -1.73 1.28; O -1.41 1.98 1.07; O -2.44 -0.14 -1.08; O 2.05 -1.50 -0.85; O 1.15 -0.67 2.47; O 1.11 2.64 0.53; O -0.17 2.25 -1.93; O 2.94 0.37 0.71; In -2.07 2.06 -1.03; In 0.40 -2.70 -1.55; In 2.68 1.90 -0.70; In 2.01 1.77 2.08; O 0.44 -1.39 -3.14; In 2.54 -1.93 1.42; O 1.07 -3.36 0.49"}, "hops": [{"top_eV": 5.98, "neighbours_at_the_top_Å": "O 2.62, O 2.65, O 2.67, O 2.68, O 2.80, O 2.91, O 2.97, O 3.05, In 3.10", "next_site_eV": 2.97, "neighbours_there_Å": "O 2.46, O 2.50, O 2.57, O 2.64, O 2.81, O 2.85, O 3.08, O 3.40", "guest_moves_Å": 4.3, "film's_largest_move_Å": 3.2, "lesser_sites_passed": 7}, {"top_eV": 3.7, "neighbours_at_the_top_Å": "O 2.37, O 2.42, O 2.53, O 2.74, O 2.75, O 2.75, O 3.03, O 3.05", "next_site_eV": 2.1, "neighbours_there_Å": "O 2.44, O 2.50, O 2.56, O 2.57, O 2.58, O 2.92, O 3.20, O 3.34, O 3.37, In 3.39", "guest_moves_Å": 1.4, "film's_largest_move_Å": 2.0, "lesser_sites_passed": 2}, {"top_eV": 4.84, "neighbours_at_the_top_Å": "O 2.42, O 2.48, O 2.48, O 2.64, O 2.69, O 2.78, In 2.90, O 2.96", "next_site_eV": 2.52, "neighbours_there_Å": "O 2.39, O 2.44, O 2.50, O 2.51, O 2.73, O 2.84, O 2.92, O 3.37", "guest_moves_Å": 3.7, "film's_largest_move_Å": 2.5, "lesser_sites_passed": 3}, {"top_eV": 3.38, "neighbours_at_the_top_Å": "O 2.29, O 2.43, O 2.51, O 2.60, O 2.66, O 2.97", "next_site_eV": 2.65, "neighbours_there_Å": "O 2.40, O 2.44, O 2.53, O 2.54, O 2.84, O 2.93, O 3.25", "guest_moves_Å": 2.7, "film's_largest_move_Å": 1.5, "lesser_sites_passed": 2}, {"top_eV": 5.35, "neighbours_at_the_top_Å": "O 2.42, O 2.43, O 2.54, O 2.72, O 2.79, O 2.83, O 2.92, In 3.03, In 3.15, O 3.32", "next_site_eV": 2.28, "neighbours_there_Å": "O 2.42, O 2.52, O 2.57, O 2.63, O 2.73, O 2.93, O 3.12, O 3.19, O 3.20", "guest_moves_Å": 4.7, "film's_largest_move_Å": 2.0, "lesser_sites_passed": 4}, {"top_eV": 2.93, "neighbours_at_the_top_Å": "O 2.53, O 2.62, O 2.63, O 2.65, O 2.75, O 2.81, O 2.89, O 2.92", "next_site_eV": 2.48, "neighbours_there_Å": "O 2.42, O 2.45, O 2.55, O 2.62, O 2.69, O 2.89", "guest_moves_Å": 1.8, "film's_largest_move_Å": 1.9, "lesser_sites_passed": 2}], "film's_bonds_changed_at_the_end": {"broken": {"In–O": 30}, "made": {"In–O": 30}}, "lasting_change_in_the_film_eV": -0.48}}}, "doubts": ["Some of these results are doubtful; see the notes after them."], "notes_on_the_results": {"doubts": ["The highest top in cell 1 is the highest point of a pull or a band, as no saddle converged, so it's rough, and more often too high than too low."]}, "run_times": ["further relaxations at one charge, in r²SCAN at the searches' cutoff, in our DFT code, 2 runs (106 atoms): 66 to 88 s each on one H100.", "a stretch of the search for hops, in r²SCAN at the searches' cutoff, in our DFT code, 6 runs (106 atoms): 332 to 1,096 s each on one H100.", "searches for saddles and their ends with a learned potential, and not DFT, 4 runs (106 atoms): 582 to 745 s each on one shared H100.", "saddles from proposed paths, in r²SCAN at the searches' cutoff, in our DFT code, 2 runs (106 atoms): 195 to 221 s each on one H100.", "single points in r²SCAN, with the search for lower states, in our DFT code, 8 runs (105 to 106 atoms): 134 to 436 s each on 8 vCPUs (AMD EPYC 9755).", "single points in r²SCAN, then r²SCAN+rVV10, then PBEsol, with the search for lower states, in our DFT code, 5 runs (106 atoms): 163 to 194 s each on 8 vCPUs (AMD EPYC 9755).", "single points in HSE06, then DD-PBE0, with the search for lower states, in our DFT code, 5 runs (106 atoms): 29 to 33 s each on one H100.", "relaxations of the film with the guest taken out, in r²SCAN at the searches' cutoff, in our DFT code, 2 runs (105 atoms): 739 to 1,037 s each on 4 vCPUs (AMD EPYC 9755).", "bands that could complete a lower chain, in r²SCAN at the searches' cutoff, in our DFT code (106 atoms): 34 s on one H100."]}